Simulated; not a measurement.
{"formula": "BPO4", "space_group": "I-4", "property": "quasiparticle band gap", "method": {"name": "G₀W₀ from r²SCAN, without phonons or spin–orbit coupling", "program": "dft", "known_error": "In our tests on 11 crystals to which it gave over 7 eV, G₀W₀ from r²SCAN missed the measured band gap by 0.45 eV on average and by up to 0.9, and was too wide in all five oxides and too narrow in three of four fluorides."}, "notes": ["Excitons absorb light below this gap: by some tens of meV in a covalent semiconductor, by up to several tenths of an eV in an oxide, and by 1 to 4 eV where molecular ions or separate groups, such as NO₂⁻ or VO₄³⁻, hold them.", "The DFT code gives the quasiparticle levels, and our own scripts extrapolate them in plane waves and k-points and interpolate them onto a denser mesh of k-points.", "Coordinates of k are in the reciprocal axes of the conventional cell."], "values": {"band_gap_eV": 11.25, "gap_type": "indirect", "valence_top_at": "zone-boundary point k = (0, 0, 1)", "conduction_bottom_at": "Γ", "least_direct_gap_eV": 11.52, "least_direct_gap_at": "Γ", "numerical_error_eV": 0.07, "quasiparticle_weight_at_valence_top": 0.83, "quasiparticle_weight_at_conduction_bottom": 0.88, "gap_between_the_same_states_in_r²SCAN_eV": 8.26, "gap_between_the_same_states_with_bare_exchange_eV": 18.5}, "structure": {"cell": {"a": 4.351, "c": 6.66}, "sites": [["B", "2a", 0, 0, 0], ["P", "2c", 0, 0.5, 0.25], ["O", "8g", 0.1387, 0.2414, 0.1231]], "relaxed_in": "r²SCAN", "starting_structure": "a measured one from the Crystallography Open Database"}, "ground_state": {"method": "r²SCAN", "program": "dft", "energy_above_hull_meV_per_atom": 0, "band_gap_eV": 8.26, "magnetic_order": "none"}, "notes_on_the_results": {"notes": ["On 128 k-points, with the screening and the empty bands cut off at 100 eV, G₀W₀'s gap is an unconverged 10.69 eV. Extrapolating the mesh, from 64 and 128 points, changes that by −0.01 eV. Extrapolating the basis, by runs with harder PAW files and cutoffs of up to 400 eV on a coarser mesh, and by a remainder that is fitted to higher cutoffs in small cells, changes it by +0.57 eV. The numerical error is about ±0.07 eV, mostly from the basis."]}, "run_times": {"this_property": ["G₀W₀@r²SCAN quasiparticle energies with their ground state, 6 runs (6 atoms): from 5 s (2×2×2 k-mesh, 159 bands, 100 eV screening cutoff) to 28 s (2×2×2 k-mesh, 1,161 bands, 400 eV screening cutoff) on 4 vCPUs (AMD EPYC), summing to 89 s.", "r²SCAN single point with band energies (6 atoms, 144 k-points, bands at 22 k-points): 6 s on 4 vCPUs (AMD EPYC).", "Together these used 6.3 vCPU-minutes."]}}